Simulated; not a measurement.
{"formula": "Ba2Co(AsO4)2", "space_group": "P-1", "property": "orbital make-up of the electronic states", "method": {"name": "r²SCAN+U (U = 2.3 eV on Co), with Löwdin's projections of the states", "program": "our DFT code", "known_error": "In our tests on eleven compounds of Cr to Ni, VASP's U, which acts on other orbitals than our DFT code's, gave the d states 1 to 9 points more of the valence edge, in one made the lowest empty state another band's, and moved the d states' centre up by up to 0.4 eV and the anion's p down by up to 0.6 in the five where those were compared, while another choice of orbitals often changes a share by 10 to 60% of itself."}, "notes": ["Our DFT code projects the states on free atoms' orbitals, made orthogonal by Löwdin's method, and our own script averages over energy, so counts and shares are approximate.", "A shell's centre is the mean energy of the middle 80% of its filled states, over all its element's atoms, and its marks are the means around their 10% and 90% points. Its count includes its share of the bonds, so a formally empty shell has one too.", "What a shell has below the lowest energy that is counted, as in the 2s bands of N, O and F, is left out, so its count can be short.", "Energies are from the valence-band top, and states are counted down to −12 eV, or −17 for Ba 5p and As 4s. A shell may have gaps between its marks, so its centre is a mean and needn't be a level. Weight in a distant band can pull a mark far out, and the centre too.", "The U lowers the filled states of the shell that it acts on and raises the empty ones, so these figures depend on its size.", "The shares of the highest filled and the lowest empty state are means over any states that are degenerate with them. Those within 0.3 eV can differ, since a flatter band nearby can outweigh that state.", "The rest of the states lies in shells that aren't named, such as most elements' outer s, or in no orbital, as between the atoms. Most metals' empty p shells aren't projected on, so their neighbours' counts and shares take in part of that weight.", "The empty d shell of Ba is projected on for the shares, and not for the counts.", "The d shell of Ba is wide enough to take in part of the neighbours' states, so its weight in the filled states can be too high.", "These states are calculated without spin–orbit coupling, which would split Ba 5p.", "The remaining notes are on the crystal's structure and ground state.", "In our tests on oxides, the gap in r²SCAN with a U missed measured ones by 0.5 eV on average, and was about as often too wide as too narrow.", "r²SCAN+U can choose the wrong magnetic order, or give one to a crystal that really has none."], "caution": "The crystal's structure or ground state is in some doubt; see the notes after the results.", "structure": {"cell": {"a": 4.861, "b": 5.601, "c": 7.959, "alpha": 92.07, "beta": 85.92, "gamma": 82.98}, "sites": [["Ba", "2i", 0.2026, 0.3933, 0.7264], ["Co", "1a", 0, 0, 0], ["As", "2i", 0.3593, 0.1503, 0.2229], ["O", "2i", 0.2038, 0.2891, 0.0597], ["O", "2i", 0.2548, 0.8726, 0.2163], ["O", "2i", 0.2625, 0.3307, 0.3955], ["O", "2i", 0.2888, 0.8769, 0.8018]], "relaxed_in": "r²SCAN+U (U = 2.3 eV on Co)", "starting_structure": "a calculated one from the Open Quantum Materials Database"}, "values": {"filled_shells": {"Ba 5p": {"electrons_per_atom": 5.9, "centre_eV": -10.81, "lower_mark_eV": -11.0, "upper_mark_eV": -9.7}, "Co 3d": {"electrons_per_atom": 7.2, "centre_eV": -2.31, "lower_mark_eV": -5.0, "upper_mark_eV": -0.2}, "As 4s": {"electrons_per_atom": 0.5, "centre_eV": -8.3, "lower_mark_eV": -9.2, "upper_mark_eV": -7.6}, "As 4p": {"electrons_per_atom": 1.2, "centre_eV": -4.87, "lower_mark_eV": -5.6, "upper_mark_eV": -3.1}, "O 2p": {"electrons_per_atom": 5.1, "centre_eV": -2.63, "lower_mark_eV": -5.9, "upper_mark_eV": -1.0}}, "shares_within_0.3_eV_of_the_valence_band_top_percent": {"Co 3d": 50, "O 2p": 46, "Ba 5d": 1, "As 4p": 1, "the rest": 2}, "shares_within_0.3_eV_of_the_conduction_band_bottom_percent": {"Co 3d": 91, "O 2p": 5, "Ba 5d": 1, "the rest": 3}, "shares_of_the_highest_filled_state_percent": {"O 2p": 55, "Co 3d": 42, "the rest": 2}, "shares_of_the_lowest_empty_state_percent": {"Co 3d": 63, "O 2p": 7, "As 4s": 3, "As 4p": 1, "Ba 5d": 1, "the rest": 26}}, "ground_state": {"method": "r²SCAN+U", "program": "our DFT code", "energy_above_hull_meV_per_atom": 37, "magnetic_order": "antiferromagnetic"}, "notes_on_the_results": {"notes": ["The highest energy at which Ba 5p holds most of the states is −10.58 eV, and the next band begins 1.95 eV above that.", "The remaining notes are on the crystal's structure and ground state.", "The crystal's relaxation moved far from the starting structure.", "The electrons with a U may settle in several states, and this is the lowest that a search found in this cell."]}, "run_times": {"this_property": ["Our DFT code, r²SCAN+U single point with density of states, 2 runs (26 atoms, 60 k-points, 490-point k-mesh for the density of states, spin-polarised): 2.4 to 2.6 min each on 16 vCPUs (AMD EPYC).", "Of these, the runs added for the analysis of the shells (methods run: r²SCAN+U) used 42 vCPU-minutes.", "Of these, the runs added for the analysis of the band edges (methods run: r²SCAN+U) used 39 vCPU-minutes.", "A calculation may also rest on runs that weren't added for it."]}}